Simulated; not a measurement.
{"formula": "SrCuSb", "space_group": "I4_1md", "property": "Mössbauer parameters", "of": {"nucleus": "121Sb"}, "method": {"name": "r²SCAN+rVV10", "program": "dft", "known_error": "In our tests its isomer shifts missed 16 measured ones by 0.5 mm/s on average, and its quadrupole couplings missed 83 measured ones of various elements, three of them Sb's, by 10% in the median."}, "notes": ["The parameters are for atoms at rest. Velocities are for the γ ray of 37.13 keV. The coupling is eQVzz, for the ground level's tabulated quadrupole moment Q of −543 mb (Stone, IAEA, INDC(NDS)-0833, 2021).", "The isomer shift is against InSb, from the density at the nucleus by a straight line that is fitted to the measured shifts of 16 sites. In our tests that line put InSb itself at +0.47 mm/s, and not at zero. How well it ranks similar crystals hasn't been tested.", "Spin–orbit coupling is left out, which can move the gradients at and beside Sb. In our tests it moved some heavy elements' by next to nothing, and Bi's in Bi₂Se₃ by over half."], "caution": "The crystal's structure or ground state is in some doubt; see the notes after the results.", "values": {"sites": {"Sb": {"isomer_shift_mm_per_s": 1.96, "quadrupole_coupling_mm_per_s": 4.41, "Vzz_1e21_V_per_m2": -10.1, "asymmetry": 0.04, "Vzz_axis": "at right angles to c"}}}, "structure": {"cell": {"a": 4.479, "c": 15.462}, "sites": [["Sr", "4a", 0, 0, 0], ["Cu", "4a", 0, 0, 0.416], ["Sb", "4a", 0, 0, 0.5832]], "relaxed_in": "r²SCAN+rVV10", "starting_structure": "a calculated one from the Alexandria database"}, "ground_state": {"method": "r²SCAN+rVV10", "program": "dft", "energy_above_hull_meV_per_atom": 59, "magnetic_order": "none"}, "notes_on_the_results": {"notes": ["By Löwdin's projections, Sb's valence shell holds 1.49 s and 4.09 p electrons, of which the p orbital along the axis of Vzz holds 1.42 electrons, and the two across it 1.34 each on average. These counts move charge from anions to cations, so they compare only between sites with like neighbours, and to about 0.03 electron. In our tests an imbalance of under 0.2 electron followed the gradient poorly. In a few test crystals an s electron was worth about −19 mm/s of shift, and a p electron +1.", "The remaining notes are on the crystal's structure and ground state.", "The crystal lies 59 meV per atom above another structure of this formula, one from the Materials Project in space group P6_3/mmc.", "The ground state's bands, in r²SCAN+rVV10, touch or overlap only slightly, and that functional can close a real gap."]}, "run_times": {"this_property": ["r²SCAN+rVV10 single point with electric field gradients (6 atoms, 2,700 k-points): 18 s on 16 vCPUs (Intel Xeon).", "r²SCAN+rVV10 single point with electric field gradients (6 atoms, 1,200 k-points): 46 s on 4 vCPUs (Intel Xeon).", "r²SCAN+rVV10 single point (6 atoms, 576 k-points): 23 s on 4 vCPUs (AMD EPYC).", "Together these used 9.4 vCPU-minutes."]}}